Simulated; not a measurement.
{"formula": "HfS2", "space_group": "R-3m", "property": "surface energy and band edges", "of": {"face": "(0 0 0 1)", "termination": "S, with Hf at 1.44 Å, S at 2.87 Å and S at 5.88 Å beneath it as cut"}, "method": {"name": "r²SCAN+rVV10 on a slab, with HSE06 for the band edges that are marked so", "program": "dft", "known_error": "In our tests on ten faces, ionisation energies were on average 0.4 eV off in HSE06 and 0.8 in r²SCAN, and up to 1.1 and 1.7 too low (MgO), and seven faces' affinities 0.3 and 0.4 eV off on average, and up to 0.9 and 1.2; the surface energy is untested."}, "notes": ["Layers, chains or molecules can stay where the learned potential left them, with forces under the limit, so the outer atoms' moves are unsure.", "The cut breaks no bond between nearest neighbours.", "The slab is bare and stoichiometric. A learned potential (PET-OMat) chose its cut and starting positions, from which r²SCAN+rVV10 relaxed it, with its middle held. A reconstruction may have been missed.", "The values leave out spin–orbit coupling.", "The remaining notes are on the crystal's structure and ground state.", "The gap in r²SCAN+rVV10 is typically 20 to 30% too narrow, by our tests."], "structure": {"cell": {"a": 3.632, "c": 35.655}, "sites": [["Hf", "6c", 0, 0, 0.0824], ["S", "6c", 0, 0, 0.2106], ["S", "6c", 0, 0, 0.3755]], "relaxed_in": "r²SCAN+rVV10", "starting_structure": "a calculated one from the Alexandria database", "slab": {"atoms": 12, "thickness_A": 23.8, "surface_cell": {"a": 3.63, "b": 3.63, "gamma": 120.0}}}, "values": {"surface_energy_J_per_m2": 0.14, "cleavage_energy_meV_per_A2": 17.7, "ionisation_energy_eV": 6.56, "electron_affinity_eV": 5.27, "ionisation_energy_hse06_eV": 6.88, "electron_affinity_hse06_eV": 5.07, "gap_at_face_eV": 1.29, "tensile_surface_stress_averaged_over_directions_N_per_m": 0.0, "outer_atoms_move_out_from_slab_middle_A": {"S": 0.0}}, "ground_state": {"method": "r²SCAN+rVV10", "program": "dft", "energy_above_hull_meV_per_atom": 0, "magnetic_order": "none"}, "notes_on_the_results": {"notes": ["Another cut of this face gives 0.16 J/m²."]}, "run_times": {"this_property": ["The learned potential PET-OMat, first guess at the structure, which DFT may not use (6 atoms): 9 s on 4 vCPUs (AMD EPYC).", "The learned potential PET-OMat, screening and relaxations of candidate slabs (at most 128 atoms, 14 faces): 2.2 min on 16 vCPUs (Intel Xeon).", "r²SCAN+rVV10 relaxation in a fixed cell, 4 runs (25 k-points, cell with vacuum): from 6 s (6 atoms, 3 steps) to 11 s (12 atoms, 2 steps) on 4 vCPUs, summing to 34 s.", "r²SCAN+rVV10 single point, 7 runs: from 5 s (6 atoms, 16 k-points, cell with vacuum) to 8 s (12 atoms, 36 k-points, cell with vacuum) on 4 vCPUs (AMD EPYC), summing to 46 s.", "r²SCAN+rVV10 single point with band energies, 4 runs: from 6 s (6 atoms, 128 k-points, bands at 1 k-point) to 12 s (12 atoms, 36 k-points, bands at 16 k-points, cell with vacuum) on 4 vCPUs, summing to 35 s.", "HSE06 single point with band energies, 2 runs (6 atoms, 128 k-points): 14 s (bands at 1 k-point) and 16 s (bands at 2 k-points) on 16 vCPUs (AMD EPYC).", "HSE06 single point, 2 runs (6 atoms, 16 k-points, cell with vacuum): 12 to 16 s each on 16 vCPUs (AMD EPYC).", "Together these used 58 vCPU-minutes.", "These runs were for 2 cuts of its faces together."]}}